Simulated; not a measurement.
{"material": "amorphous SiO₂/largely crystalline HfO₂ with an oxide layer of 50% Hg and 50% Sc", "family": "dipole layers between amorphous silica and largely crystalline hafnia", "design": {"dopant": "Sc", "codopant": "Hg", "share": 50}, "added_cations_1e14_per_cm2": {"Hg": 3.63, "Sc": 3.63}, "method": "Learned potentials made this structure. NEP89 quenched the two films, and PET-MAD relaxed them, and then, with every mass set to 25 u, melted the middle of the stack at 5000 K, held it at 3200 K for 4.5 ps, cooled it to 1400 K in 9 ps and then to 100 K, and relaxed it. r²SCAN at 500 eV (PAW, Γ point, dipole correction) then relaxed it for up to 12 steps, towards 0.12 eV/Å. Atoms tagged 0 stayed where the potentials put them, and those tagged 2 moved as one body. The undoped stacks' and crystalline oxides' values were calculated beforehand in the DFT code, with the same PAW files. A threshold shift is the vacuum step of a blank, which is the same stack with a layer of HfO₂, less this stack's.", "check_against_measurements": "This method missed its check: for six elements, differences between mean shifts were 0.32 V off, where 0.25 was allowed and predicting no change gives 0.44. That supports a large change's direction, and not its size. The other quantities are unchecked. No measured shift was compared for Hg. Measured with Sc alone, in other stacks: −0.05 V for a whole film of its oxide, with fixed charge taken out (Adachi et al., ECS Transactions 11(4), 157, 2007).", "limits": "There is no silicon channel, gate metal or fixed charge, and the layer was put at the interface by hand. The potentials have no explicit long-range electrostatics. PET-MAD's energies favour large dipoles more than r²SCAN's do, so it probably exaggerates differences between layers. The slab's free faces can set its gap. The melt's height is fixed by an assumed volume for each oxide, which the added thickness mostly repeats.", "note": "This is one small glass. Its step scatters from glass to glass by 0.6 to 1.2 V, depending on the layer, so only the mean of many is a prediction. A state's shares are as the DFT code divides it among the atoms, and another division would give other shares.", "zero_of_the_shifts": "The blank only adds HfO₂ to HfO₂, which should shift nothing, yet its vacuum step lies 0.26 ± 0.05 V from that of the stack with no layer, for an unknown cause. So the zero of these shifts is unsure by about that much, and those from the blank were mostly more negative than the measured ones.", "r2SCAN": {"vacuum_step_hafnia_less_silica_eV": -1.423, "slab_gap_eV": 1.171, "highest_filled_state_shares": {"O": 0.93, "Si": 0.01, "Hf": 0.03, "Sc": 0.02, "Hg": 0.01}, "lowest_empty_state_shares": {"O": 0.42, "Si": 0.02, "Hf": 0.02, "Sc": 0.0, "Hg": 0.54}, "threshold_shift_V": 0.689, "largest_force_left_eV_per_angstrom": 1.905, "dopants": {"Hg": {"effective_coordination_number": 2.82, "oxygen_bond_angstrom": 2.169, "share_of_its_oxygens_on_Si": 0.6, "share_of_its_oxygens_on_Hf": 0.6}, "Sc": {"effective_coordination_number": 4.51, "oxygen_bond_angstrom": 2.048, "share_of_its_oxygens_on_Si": 0.41, "share_of_its_oxygens_on_Hf": 0.65}}, "Si_O_Si_bridges": 41, "oxygens_on_one_Si": 14, "O_O_bonds": 0}, "structure_from_the_learned_potentials": {"cell_angstrom": [10.5, 10.5, 29.0], "elements": "O O Si O O O O O O O Si O O O Si Si O O Si Si O O Si Si O O Si O Si Si O Si Si Si Si Si O Si Si O Si O Si O O O O O Si O O O O O O Si O O O O O O O Si O O Si O O O O O O Hf Hf Hf O O O Hf O O O O O Hf O O O Hf Hf Hf O O O Hf O O O O O Hf O O O O O O O Hf O O O O Hf O Hf O O Hf Hf O O O Hf O O O O O Hf O Hf Hf Hf Hf O Hf O O O Hf O Hf O O O Sc O Hg O O Sc O Hg Sc O O Sc Hg O Hg", "tags": "101000101101001011110110100000111000111111111010111100001000001000010111221122212111221111121222212112122121221211111212211122222221111211122221111111111111111111", "positions_angstrom": [[8.348, 9.041, 9.975], [10.096, 2.97, 6.113], [0.886, 9.325, 11.197], [10.276, 7.886, 8.236], [8.275, 9.634, 7.592], [0.673, 5.413, 7.354], [7.658, 3.342, 10.258], [6.567, 9.819, 5.448], [1.032, 6.21, 9.756], [0.685, 10.471, 12.282], [7.968, 6.648, 6.462], [4.485, 5.182, 17.679], [10.433, 0.871, 7.657], [6.603, 4.826, 8.454], [5.914, 5.011, 16.848], [10.237, 1.318, 6.102], [5.549, 2.942, 14.272], [5.352, 0.697, 12.978], [5.055, 0.107, 11.512], [4.3, 4.968, 11.375], [8.426, 7.992, 5.606], [4.329, 4.899, 12.982], [1.828, 1.609, 15.24], [3.906, 7.888, 8.012], [3.733, 6.461, 11.09], [9.047, 0.356, 5.478], [1.273, 0.52, 8.488], [5.052, 3.951, 6.632], [8.095, 9.594, 5.98], [8.754, 8.41, 8.544], [8.324, 5.847, 10.437], [3.709, 8.064, 10.976], [3.365, 2.266, 9.943], [2.573, 0.771, 5.948], [4.541, 2.48, 7.083], [5.128, 10.182, 6.113], [2.264, 8.539, 11.44], [4.933, 1.396, 14.365], [7.924, 0.077, 10.437], [8.509, 0.324, 11.912], [7.144, 4.848, 9.996], [2.062, 2.364, 16.675], [4.782, 4.398, 14.419], [3.853, 1.015, 10.873], [3.438, 3.703, 10.759], [2.347, 10.496, 7.384], [5.819, 5.002, 10.899], [4.578, 6.407, 7.863], [9.035, 2.677, 9.736], [10.114, 2.59, 10.916], [0.606, 8.01, 15.278], [8.519, 1.163, 9.386], [7.896, 7.128, 8.031], [5.435, 1.147, 6.795], [3.135, 2.264, 6.287], [9.962, 4.317, 7.075], [4.72, 9.023, 11.821], [4.354, 2.448, 8.689], [2.32, 7.533, 7.773], [6.473, 6.124, 6.105], [8.878, 5.3, 6.352], [1.109, 0.936, 5.268], [4.073, 8.509, 9.467], [0.96, 6.769, 8.248], [9.624, 3.639, 8.522], [4.681, 8.892, 6.998], [5.628, 5.337, 7.255], [1.936, 1.814, 9.278], [3.78, 10.468, 5.189], [10.293, 8.076, 11.495], [1.827, 4.064, 19.059], [0.91, 9.937, 9.659], [5.793, 5.7, 21.801], [7.048, 2.198, 23.382], [7.561, 2.212, 15.66], [8.302, 7.279, 18.675], [8.516, 5.702, 21.987], [5.793, 2.199, 21.8], [5.756, 0.449, 23.757], [10.359, 6.461, 16.237], [5.754, 7.455, 23.756], [9.681, 5.654, 18.203], [6.93, 5.98, 17.68], [8.241, 9.256, 14.747], [0.501, 3.951, 23.748], [9.632, 7.451, 22.275], [6.896, 7.29, 20.019], [8.624, 2.514, 13.991], [4.541, 3.908, 20.221], [2.473, 4.301, 16.989], [8.817, 0.442, 18.501], [7.05, 9.197, 23.382], [10.078, 2.155, 18.37], [3.268, 2.201, 21.996], [5.796, 9.196, 21.798], [9.63, 3.95, 22.274], [0.501, 0.45, 23.749], [8.614, 0.628, 16.463], [8.518, 9.2, 21.988], [1.718, 6.256, 17.578], [1.793, 7.637, 19.696], [4.38, 7.453, 22.286], [7.082, 4.195, 19.671], [8.197, 7.449, 23.805], [2.942, 3.951, 23.808], [4.459, 7.495, 20.142], [5.754, 3.953, 23.757], [0.015, 9.726, 17.963], [8.195, 3.951, 23.8], [1.792, 9.199, 23.382], [8.883, 3.494, 16.446], [0.5, 7.45, 23.749], [1.978, 0.608, 19.689], [6.3, 0.165, 10.493], [0.769, 5.894, 19.568], [6.367, 3.454, 16.917], [0.964, 2.34, 19.715], [0.544, 5.695, 21.792], [3.495, 4.229, 15.321], [1.794, 5.698, 23.381], [7.049, 5.701, 23.382], [5.034, 0.424, 20.075], [9.783, 7.432, 20.09], [9.858, 0.32, 20.243], [9.631, 0.451, 22.276], [3.265, 9.203, 21.996], [2.941, 0.451, 23.811], [3.266, 5.702, 21.995], [0.54, 2.198, 21.794], [8.197, 0.449, 23.804], [4.382, 0.451, 22.287], [7.599, 9.342, 18.767], [9.991, 4.041, 14.443], [0.944, 9.439, 19.74], [5.712, 9.021, 19.662], [4.382, 3.953, 22.285], [9.944, 3.967, 20.166], [10.029, 9.549, 15.949], [10.423, 4.825, 12.718], [0.542, 9.196, 21.794], [8.514, 2.2, 21.988], [1.794, 2.2, 23.38], [2.94, 7.451, 23.809], [8.624, 3.703, 18.489], [7.514, 1.878, 18.786], [0.874, 4.704, 15.815], [1.076, 0.198, 15.471], [5.618, 5.636, 19.711], [9.136, 5.791, 14.927], [8.996, 8.582, 13.004], [3.342, 1.313, 14.606], [5.775, 5.405, 15.252], [10.177, 5.955, 11.149], [9.036, 7.925, 16.918], [6.481, 9.021, 15.96], [10.008, 1.547, 12.548], [0.873, 2.404, 14.169], [5.91, 0.835, 15.529], [5.807, 2.435, 19.788], [3.389, 7.566, 17.589], [5.158, 8.7, 17.628], [3.233, 8.573, 14.794]]}, "structure_after_r2SCAN": {"cell_angstrom": [10.5, 10.5, 29.0], "elements": "O O Si O O O O O O O Si O O O Si Si O O Si Si O O Si Si O O Si O Si Si O Si Si Si Si Si O Si Si O Si O Si O O O O O Si O O O O O O Si O O O O O O O Si O O Si O O O O O O Hf Hf Hf O O O Hf O O O O O Hf O O O Hf Hf Hf O O O Hf O O O O O Hf O O O O O O O Hf O O O O Hf O Hf O O Hf Hf O O O Hf O O O O O Hf O Hf Hf Hf Hf O Hf O O O Hf O Hf O O O Sc O Hg O O Sc O Hg Sc O O Sc Hg O Hg", "tags": "101000101101001011110110100000111000111111111010111100001000001000010111221122212111221111121222212112122121221211111212211122222221111211122221111111111111111111", "positions_angstrom": [[8.352, 9.053, 9.975], [10.096, 2.97, 6.113], [0.858, 9.342, 11.199], [10.276, 7.886, 8.236], [8.275, 9.634, 7.592], [0.673, 5.413, 7.354], [7.692, 3.375, 10.303], [6.567, 9.819, 5.448], [1.055, 6.256, 9.766], [0.781, 10.496, 12.354], [7.968, 6.648, 6.462], [4.532, 5.567, 17.49], [10.433, 0.871, 7.657], [6.603, 4.826, 8.454], [5.952, 5.383, 16.657], [10.237, 1.318, 6.102], [5.656, 3.106, 14.091], [5.355, 0.737, 13.017], [5.069, 0.173, 11.533], [4.251, 4.996, 11.324], [8.426, 7.992, 5.606], [4.177, 4.942, 12.931], [1.932, 1.93, 15.288], [3.906, 7.888, 8.012], [3.735, 6.517, 11.054], [9.047, 0.356, 5.478], [1.273, 0.52, 8.488], [5.052, 3.951, 6.632], [8.095, 9.594, 5.98], [8.754, 8.41, 8.544], [8.275, 5.896, 10.443], [3.703, 8.108, 10.97], [3.353, 2.294, 9.924], [2.573, 0.771, 5.948], [4.541, 2.48, 7.083], [5.128, 10.182, 6.113], [2.267, 8.592, 11.543], [5.037, 1.579, 14.346], [7.942, 0.096, 10.402], [8.623, 0.368, 11.841], [7.128, 4.862, 10.001], [2.083, 2.634, 16.735], [4.807, 4.519, 14.319], [3.864, 1.075, 10.908], [3.388, 3.738, 10.715], [2.347, 10.496, 7.384], [5.785, 4.976, 10.903], [4.578, 6.407, 7.863], [9.01, 2.672, 9.689], [10.138, 2.499, 10.812], [0.737, 8.39, 15.027], [8.442, 1.186, 9.319], [7.896, 7.128, 8.031], [5.435, 1.147, 6.795], [3.135, 2.264, 6.287], [9.962, 4.317, 7.075], [4.662, 9.102, 11.861], [4.354, 2.448, 8.689], [2.32, 7.533, 7.773], [6.473, 6.124, 6.105], [8.878, 5.3, 6.352], [1.109, 0.936, 5.268], [4.032, 8.564, 9.467], [0.96, 6.769, 8.248], [9.624, 3.639, 8.522], [4.681, 8.892, 6.998], [5.628, 5.337, 7.255], [1.936, 1.798, 9.288], [3.78, 10.468, 5.189], [10.289, 8.121, 11.532], [1.866, 4.455, 18.908], [0.91, 9.943, 9.689], [5.849, 6.094, 21.633], [7.104, 2.592, 23.215], [7.625, 2.562, 15.561], [8.363, 7.641, 18.488], [8.572, 6.096, 21.82], [5.85, 2.592, 21.633], [5.812, 0.843, 23.59], [10.513, 6.746, 16.046], [5.81, 7.849, 23.589], [9.788, 6.016, 17.994], [6.994, 6.408, 17.378], [8.2, 9.56, 14.664], [0.557, 4.344, 23.581], [9.688, 7.844, 22.108], [6.968, 7.67, 19.802], [8.717, 2.73, 13.879], [4.605, 4.294, 20.031], [2.576, 4.64, 16.922], [8.839, 0.844, 18.39], [7.106, 9.591, 23.215], [10.117, 2.525, 18.223], [3.324, 2.595, 21.829], [5.852, 9.589, 21.631], [9.687, 4.344, 22.107], [0.558, 0.844, 23.582], [8.752, 1.005, 16.318], [8.574, 9.593, 21.821], [1.847, 6.642, 17.318], [1.828, 8.003, 19.473], [4.436, 7.847, 22.119], [7.15, 4.622, 19.422], [8.254, 7.842, 23.638], [2.999, 4.344, 23.641], [4.522, 7.899, 19.961], [5.811, 4.346, 23.59], [-0.007, 10.075, 17.822], [8.251, 4.344, 23.633], [1.849, 9.593, 23.215], [8.942, 3.888, 16.254], [0.557, 7.844, 23.582], [1.998, 0.954, 19.499], [6.325, 0.171, 10.55], [0.814, 6.28, 19.459], [6.401, 3.835, 16.695], [1.018, 2.699, 19.558], [0.6, 6.088, 21.625], [3.628, 4.182, 15.319], [1.85, 6.092, 23.213], [7.106, 6.094, 23.214], [5.132, 0.813, 19.868], [9.822, 7.805, 19.903], [9.892, 0.709, 20.082], [9.687, 0.845, 22.109], [3.322, 9.597, 21.829], [2.998, 0.845, 23.644], [3.322, 6.096, 21.827], [0.597, 2.592, 21.627], [8.253, 0.843, 23.636], [4.438, 0.845, 22.12], [7.636, 9.692, 18.486], [10.109, 4.264, 14.328], [0.971, 9.786, 19.602], [5.766, 9.406, 19.51], [4.438, 4.347, 22.118], [9.996, 4.373, 19.986], [9.927, 9.903, 15.9], [10.526, 4.761, 12.512], [0.599, 9.589, 21.627], [8.57, 2.593, 21.821], [1.851, 2.594, 23.213], [2.996, 7.844, 23.642], [8.712, 4.105, 18.317], [7.535, 2.286, 18.498], [1.028, 4.991, 15.668], [1.199, 0.444, 15.422], [5.637, 6.027, 19.571], [9.399, 6.147, 14.615], [8.961, 8.623, 13.029], [3.422, 1.451, 14.625], [5.726, 5.674, 15.028], [10.153, 6.0, 11.09], [9.206, 8.199, 16.692], [6.551, 9.258, 15.917], [9.994, 1.671, 12.495], [0.994, 2.628, 14.17], [6.019, 1.118, 15.527], [5.874, 2.822, 19.624], [3.437, 7.955, 17.366], [5.103, 9.128, 17.421], [2.345, 9.488, 13.881]]}, "run_times": ["melt and quench of 2 cells with the learned potential PET-MAD, 64 runs (162 atoms): 2,800 to 8,957 s each on 4 vCPUs (AMD EPYC, Intel Xeon).", "r²SCAN relaxation, 122 runs (162 atoms): 133 to 1,452 s each on 16 vCPUs (AMD EPYC, Intel Xeon).", "HSE06 single point, 2 runs (162 atoms): 422 to 810 s each on 16 vCPUs (AMD EPYC, Intel Xeon)."]}